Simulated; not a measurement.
{"formula": "La2ZnSe4", "space_group": "P2_1/m", "property": "orbital make-up of the electronic states", "method": {"name": "r²SCAN+rVV10, with Löwdin's projections of the states", "program": "our DFT code", "known_error": "In our tests on 61 crystals, our DFT code and VASP agreed within 0.05 eV on a centre and 1 point on a share nine times in ten, but another choice of orbitals often changes a share by 10 to 60% of itself, and typically moves a centre by 0.1 eV, or by 0.3 for an early metal's d and 0.7 for a metal's p."}, "notes": ["Our DFT code projects the states on free atoms' orbitals, made orthogonal by Löwdin's method, and our own script averages over energy, so counts and shares are approximate.", "A shell's centre is the mean energy of the middle 80% of its filled states, over all its element's atoms, and its marks are the means around their 10% and 90% points. Its count includes its share of the bonds, so a formally empty shell has one too.", "In our tests against measurement (in arXiv:1505.05245 and arXiv:2007.11150), r²SCAN put the d states of Zn and Cd 1.6 to 3.2 eV too high.", "The shares of the highest filled and the lowest empty state are means over any states that are degenerate with them. Those within 0.3 eV can differ, since a flatter band nearby can outweigh that state.", "The rest of the states lies in shells that aren't named, such as most elements' outer s, or in no orbital, as between the atoms. Most metals' empty p shells aren't projected on, so their neighbours' counts and shares take in part of that weight.", "The d shell of La is wide enough to take in part of the neighbours' states, so its weight in the filled states can be too high.", "The f shell of La is empty in the free atom, so its count is mixed in from other states, and its weight in the filled states depends much on the projection.", "r²SCAN puts the empty f levels of La too low, so their share of the lowest empty states can be too high.", "These states are calculated without spin–orbit coupling, which would split Se 4p."], "caution": "The crystal's structure or ground state is in some doubt; see the notes after the results.", "structure": {"cell": {"a": 6.805, "b": 6.868, "c": 8.273, "beta": 107.83}, "sites": [["La", "2e", 0.2274, 0.25, 0.0576], ["La", "2e", 0.2431, 0.25, 0.5608], ["Zn", "2e", 0.76, 0.25, 0.1918], ["Se", "2e", 0.5648, 0.25, 0.8944], ["Se", "2e", 0.5649, 0.25, 0.3897], ["Se", "4f", 0.0113, 0.5105, 0.2564]], "relaxed_in": "r²SCAN+rVV10", "starting_structure": "a calculated one from the Alexandria database"}, "values": {"filled_shells": {"La 5d": {"electrons_per_atom": 1.7, "centre_eV": null, "lower_mark_eV": null, "upper_mark_eV": -1.6}, "La 4f": {"electrons_per_atom": 0.2, "centre_eV": -1.78, "lower_mark_eV": -3.4, "upper_mark_eV": -0.8}, "Zn 3d": {"electrons_per_atom": 10.0, "centre_eV": -7.02, "lower_mark_eV": -7.1, "upper_mark_eV": -6.8}, "Se 4p": {"electrons_per_atom": 4.7, "centre_eV": -2.47, "lower_mark_eV": -4.4, "upper_mark_eV": -1.1}}, "shares_within_0.3_eV_of_the_valence_band_top_percent": {"Se 4p": 89, "La 5d": 4, "La 4f": 3, "Zn 3d": 2, "the rest": 3}, "shares_within_0.3_eV_of_the_conduction_band_bottom_percent": {"La 5d": 78, "La 4f": 7, "Se 4p": 6, "the rest": 9}, "shares_of_the_highest_filled_state_percent": {"Se 4p": 91, "La 5d": 6, "Zn 3d": 2, "the rest": 1}, "shares_of_the_lowest_empty_state_percent": {"La 5d": 83, "La 4f": 4, "Se 4p": 3, "the rest": 9}}, "ground_state": {"method": "r²SCAN+rVV10", "program": "our DFT code", "energy_above_hull_meV_per_atom": 85, "magnetic_order": "none"}, "notes_on_the_results": {"notes": ["Part of La 5d lies far down, among the s bands, which pull its lower mark down to −11.4 eV, and can pull its centre too, which comes out at −3.57 eV, so neither is given as a value.", "Energies are from the valence-band top, and states are counted down to −12 eV, or −17 for La 5d, Zn 3d and Se 4p. A shell may have gaps between its marks, so its centre is a mean and needn't be a level. Weight in a distant band can pull a mark far out, and the centre too.", "The remaining notes are on the crystal's structure and ground state.", "At its size, the gap in r²SCAN+rVV10 is typically 20 to 40% too narrow, by our tests, and can be under half the real one."]}, "run_times": {"this_property": ["Our DFT code, r²SCAN+rVV10 single point with density of states (14 atoms, 100 k-points, 504-point k-mesh for the density of states): 91 s on 16 vCPUs (Intel Xeon)."]}}